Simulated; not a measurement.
{"formula": "RuGa", "space_group": "Pm-3m", "property": "relaxed structure and ground state", "method": {"name": "PBE0", "program": "dft", "in_general": "The crystal is relaxed with density functional theory in a plane-wave PAW code, using PBE0, a hybrid functional with a quarter of exact exchange, with spin. DFT starts from a learned potential's guess (PET-MAD or PET-OMat) where that lies near the starting structure, and from the starting structure too where the guess goes far. A few collinear magnetic orders are tried wherever a moment survives, and the relaxation keeps the starting symmetry unless such an order lowers it. All this is at 0 K, for perfectly ordered crystals, without zero-point energy, spin–orbit coupling, a Hubbard U or long-range dispersion forces. Here r²SCAN relaxes each crystal first and searches its magnetic orders. PBE0 then relaxes it again on a coarser k-mesh, and its energy is corrected to the usual mesh by the change that r²SCAN shows between the two. In HSE06, where we tested it, that leaves an error of about 2 meV per atom in an insulator, and up to 20 in a metal. Where both functionals give a crystal no moments and a gap of over 0.15 eV, and r²SCAN shows that the coarser mesh displaces its structure, that is corrected in the same way."}, "notes": ["PBE0 began from r²SCAN's result, and ran on a coarser k-mesh. Its energy is corrected to the usual mesh by the change that r²SCAN shows between the two, which in a metal leaves it uncertain by 5 to 20 meV per atom."], "structure": {"cell": {"a": 2.994}, "sites": [["Ru", "1a", 0, 0, 0], ["Ga", "1b", 0.5, 0.5, 0.5]], "relaxed_in": "PBE0", "starting_structure": "a measured one from the Crystallography Open Database", "before_relaxation": {"space_group": "Pm-3m", "cell": {"a": 3.01}, "sites": [["Ru", "1a", 0, 0, 0], ["Ga", "1b", 0.5, 0.5, 0.5]]}}, "values": {"volume_Å3_per_atom": 13.41, "density_g_per_cm3": 10.57, "formation_energy_eV_per_atom": -0.46, "band_gap_eV": 0.0, "magnetic_order": "none"}, "measured": ["Measured at an unlisted temperature: a = 3.010 Å (Monatshefte für Chemie 94, 838, 1963; COD 1523920). The relaxed volume is 1.6% smaller."], "notes_on_the_results": {"notes": ["Relaxed RuGa: space group Pm-3m, 2 atoms in the primitive cell, 13.41 Å³ per atom, 10.57 g/cm³", "Neighbours: Ru has 8 Ga at 2.59 Å and 6 Ru at 2.99 Å. Ga has 8 Ru at 2.59 Å and 6 Ga at 2.99 Å.", "Formation energy: −0.460 eV per atom, from hcp Ru (space group P6_3/mmc) and α-Ga (space group Cmce).", "Magnetism: no moments. No lower state with moments came from a search in r²SCAN, or from a start with high spins in PBE0.", "r²SCAN had relaxed the crystal to 13.48 Å³ per atom.", "Band gap (PBE0): none, so it is a metal."]}, "run_times": {"this_calculation": ["r²SCAN single point, 10 runs: from 2 s (2 atoms, 2,048 k-points, light settings) to 35 s (4 atoms, 1,024 k-points, spin-polarised, light settings) on 4 vCPUs, summing to 91 s.", "r²SCAN relaxation, 4 runs (2 atoms): from 6 s (3,456 k-points, 3 steps) to 70 s (8,788 k-points, spin-polarised, 4 steps) on 4 vCPUs (Intel Xeon), summing to 2.5 min.", "PBE0 single point, 3 runs (2 atoms, 1,458 k-points): from 34 s to 3.2 min (spin-polarised) on 16 vCPUs (AMD EPYC), summing to 5.7 min.", "PBE0 relaxation (2 atoms, 1,458 k-points, 4 steps): 1.9 min on 16 vCPUs (AMD EPYC).", "Together these used 2.3 vCPU-hours."]}}